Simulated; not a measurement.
{"formula": "BaGeSi3O9", "space_group": "P-6c2", "property": "Seebeck coefficient against doping and temperature", "of": {"carriers": "holes"}, "method": {"name": "Boltzmann equation at a constant relaxation time, on HSE06's bands with spin–orbit coupling, as our own script fitted them to its levels and r²SCAN's", "program": "The DFT code and BoltzTraP2 26.3.1", "known_error": "In our only tests with gaps over 1 eV in r²SCAN, on three oxides and TiCoSb, whose gaps reach 2.2 eV, it fell short of all 14 measured coefficients, typically by a third. Our checks add no k-points between the lines that a note describes, so a value can occasionally be off by several times what they show, above all where many bands cross near an edge, as in a supercell."}, "notes": ["Each mass is that of one parabolic band with as many holes and the same conductivity or Seebeck coefficient.", "The values without an axis are for grains of all orientations side by side.", "While one sign of carrier conducts, the coefficient depends on how the relaxation time changes with energy, and not on its length. The second set of values has scattering in proportion to the density of states, which in doped crystals missed measurements by more, nearly always falling short, and sometimes had the wrong sign.", "Doping only moves the Fermi level in the static crystal's bands, which is crude at 10²¹ per cm³. Phonon drag and polarons are left out, and whether the crystal can be so doped or so heated isn't calculated.", "The remaining notes are on the crystal's structure and ground state.", "The gap in r²SCAN is typically 20 to 30% too narrow, by our tests."], "caution": "Some of these results are doubtful; see the notes after them.", "structure": {"cell": {"a": 6.599, "c": 9.572}, "sites": [["Ba", "2a", 0, 0, 0], ["Ge", "2c", "1/3", "2/3", 0], ["Si", "6k", 0.4529, 0.039, 0.25], ["O", "6k", 0.4075, 0.2635, 0.25], ["O", "12l", 0.1013, 0.4281, 0.1097]], "relaxed_in": "r²SCAN", "starting_structure": "a calculated one from the Materials Cloud three-dimensional crystals database, as copied in the data set Massive Atomic Diversity"}, "values": {"net_doping_per_cm3": [1e+18, 1e+19, 1e+20, 1e+21], "seebeck_coefficient_microvolt_per_K": {"300 K": [694, 496, 297, 103], "600 K": [756, 557, 359, 165], "900 K": [794, 596, 398, 202]}, "seebeck_coefficient_with_scattering_by_density_of_states_microvolt_per_K": {"300 K": [692, 493, 295, 96], "600 K": [736, 538, 339, 137], "900 K": [764, 566, 367, 167]}, "seebeck_coefficient_by_axis_microvolt_per_K": {"a": {"300 K": [681, 483, 284, 86], "600 K": [733, 535, 336, 139], "900 K": [769, 570, 372, 176]}, "c": {"300 K": [700, 502, 304, 110], "600 K": [765, 566, 368, 174], "900 K": [803, 605, 406, 210]}}, "conductivity_over_relaxation_time_1e18_per_ohm_m_s": {"300 K": [0.01, 0.1, 1.0, 9.3], "600 K": [0.0089, 0.089, 0.89, 8.3], "900 K": [0.0077, 0.077, 0.77, 7.2]}, "conductivity_over_relaxation_time_by_axis_1e18_per_ohm_m_s": {"a": {"300 K": [0.005, 0.05, 0.49, 4.1], "600 K": [0.0038, 0.038, 0.38, 3.3], "900 K": [0.0029, 0.029, 0.29, 2.6]}, "c": {"300 K": [0.02, 0.2, 2.0, 20], "600 K": [0.019, 0.19, 1.9, 18], "900 K": [0.017, 0.17, 1.7, 17]}}, "fermi_level_below_the_valence_band_top_eV": {"300 K": [-0.16, -0.1, -0.03, 0.05], "600 K": [-0.35, -0.23, -0.11, 0.03], "900 K": [-0.57, -0.39, -0.21, -0.01]}, "conductivity_mass_in_electron_masses": {"300 K": [2.8, 2.8, 2.8, 3.0], "600 K": [3.2, 3.2, 3.2, 3.4], "900 K": [3.6, 3.6, 3.7, 3.9]}, "seebeck_mass_in_electron_masses": {"300 K": [4.7, 4.7, 4.6, 3.7], "600 K": [3.8, 3.8, 3.8, 3.5], "900 K": [3.4, 3.4, 3.4, 3.3]}, "highest_power_factor_over_relaxation_time_1e10_W_per_m_K2_s": {"300 K": 12, "600 K": 23, "900 K": 29}, "doping_at_that_power_factor_per_cm3": {"300 K": 4e+20, "600 K": 9e+20, "900 K": 1e+21}, "seebeck_coefficient_at_that_power_factor_microvolt_per_K": {"300 K": 175, "600 K": 174, "900 K": 202}, "gap_of_these_bands_eV": 6.0}, "ground_state": {"method": "r²SCAN", "program": "dft", "energy_above_hull_meV_per_atom": 0, "magnetic_order": "none"}, "notes_on_the_results": {"notes": ["The bands are r²SCAN's, corrected by a fit to HSE06's own levels at 36 k-points. Near the edges the fit misses a point that is left out of it by about 1 meV, on average.", "The bands have a gap of 6.00 eV, against a gap of 4.84 eV in r²SCAN with spin–orbit coupling.", "Within 0.3 eV of their top, the valence bands have maxima at M (one valley), at K (2 valleys, 0.14 eV lower), at Γ (one valley, 0.25 eV lower) and at L (one valley, with one spin, 0.26 eV lower). Valleys with a barrier of under 15 meV between them count as one. Where the coupling parts the spins, a valley that is named for a point may lie beside it. Where two bands cross, the interpolation can make the crossing look like a valley.", "The sums count the calculated bands' states within 1.2 eV of the band edges, with BoltzTraP2's limit on the Fermi function's argument (fd._FD_XMAX) set to 60. For the second set, our script finds the mean squared velocity at each energy in bins of 0.005 meV, on up to eight randomly shifted k-meshes.", "BoltzTraP2 interpolated the bands from 207 k-points that symmetry leaves distinct, and misses further points near the edges by about 1 meV. The crystal's lattice planes lie up to 9.6 Å apart, so each k-point near a band edge was put on a line of 16 across the zone, at right angles to those planes. As a check, the sums were repeated with lines of half as many, and with a Fourier series that is smoother from one line to the next, each time with other random shifts. That changes the given tables of Seebeck coefficients and conductivities by 2% or less, with a coefficient's size taken as at least 86 μV/K and at most 500.", "The highest power factor is sought among the dopings of 10¹⁷ to 10²¹ per cm³ that give the coefficient the carriers' own sign, and leave the Fermi level within 0.5 eV of the gap. At 900 K it is still rising at one of those limits."]}, "run_times": {"this_property": ["r²SCAN+SOC single point with band energies, 7 runs (28 atoms, 48 k-points): from 25 s (bands at 6 k-points) to 6.5 min (bands at 63 k-points) on 16 vCPUs, summing to 17 min.", "Gaussian-process model of a hybrid's correction to the bands, 3 runs: 2 to 3 s each on 4 vCPUs (AMD EPYC), summing to 7 s.", "HSE06+SOC single point with band energies, 5 runs (28 atoms, 18 k-points, bands at 6 k-points, light settings): 2.7 to 4.4 min each on 32 vCPUs (AMD EPYC), summing to 17 min.", "BoltzTraP2, band interpolation and Boltzmann transport, 3 runs (28 atoms, 24 bands): from 43 s to 45 s (both of those: 207 irreducible k-points) on 4 vCPUs (AMD EPYC), summing to 2.2 min.", "BoltzTraP2, band interpolation and search for valleys (28 atoms, 24 bands, 87 irreducible k-points): 4 s on 4 vCPUs (AMD EPYC).", "Together these used 14 vCPU-hours."]}}